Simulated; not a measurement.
{"formula": "TlIn2NpBr6", "space_group": "R3", "property": "effective masses", "method": {"name": "r²SCAN+rVV10 without spin–orbit coupling or phonons, as the bare bands' conductivity masses, averaged over each edge's carriers at 300 K", "program": "The DFT code and BoltzTraP2 26.3.1"}, "notes": ["A carrier's mass is the harmonic mean over directions.", "The distance to the next band is the least at one k-point, among the states within 0.1 eV of the edge.", "A density-of-states mass is that of one band with both spins which would hold as many carriers.", "The moments are held in their order, which a real crystal may have lost at 300 K. Another order, even of nearly the same energy, can halve or double a heavy mass.", "Values are capped at 50 mₑ. A heavier mass is only rough, and the interpolation's noise can make it far too light.", "In reality an actinide's 5f bands are much changed by spin–orbit coupling and by correlation, which are left out, so the figures for any edge that is made of them are only a rough guide.", "Coordinates of k are in the reciprocal axes of the conventional cell.", "The remaining notes are on the crystal's structure and ground state.", "A partly filled 5f shell has several states in r²SCAN, and a calculation can end in one that is up to 0.1 eV per atom above the lowest, with another gap and another ranking of the magnetic orders.", "The ground state's moments on neptunium are the spins alone, without the orbital moments that spin–orbit coupling brings. The real moments on neptunium, and their order, may be quite different, or they may vanish.", "r²SCAN puts the filled 5f levels of neptunium too high and the empty ones too low, so the real gap may be much wider than r²SCAN's, as it was by 1.5 to 2 eV in our tests of three dioxides.", "With spin–orbit coupling a gap in r²SCAN+rVV10 is usually too narrow, so it needn't be nearer the real one than the gap without.", "r²SCAN+rVV10 can choose the wrong magnetic order, or give one to a crystal that really has none."], "caution": "Some of these results are doubtful; see the notes after them.", "structure": {"cell": {"a": 8.341, "c": 17.766}, "sites": [["Tl", "3a", 0, 0, 0], ["In", "3a", 0, 0, 0.2468], ["In", "3a", 0, 0, 0.7715], ["Np", "3a", 0, 0, 0.5341], ["Br", "9b", -0.0076, 0.7373, 0.6439], ["Br", "9b", 0.0686, 0.3302, 0.126]], "relaxed_in": "r²SCAN+rVV10", "starting_structure": "a calculated one from the Alexandria database"}, "values": {"electron_mass_mₑ": 31, "electron_masses_by_direction_mₑ": {"in the ab plane": 42, "along c": 21}, "electron_density_of_states_mass_mₑ": 13, "effective_density_of_conduction_states_at_300_K_per_cm3": 1.2e+21, "conduction_bottom_at": "zone-boundary point k = (0.5, 0, 0.5)", "distance_to_the_next_conduction_band_of_its_spin_eV": 0.06, "distance_to_the_conduction_bottom_of_the_other_spin_eV": 0.33, "hole_mass_mₑ": 39, "hole_masses_by_direction_mₑ": {"in the ab plane": "over 50", "along c": 20}, "hole_density_of_states_mass_mₑ": 10, "effective_density_of_valence_states_at_300_K_per_cm3": 8.3e+20, "valence_top_at": "Γ", "distance_to_the_next_valence_band_of_its_spin_eV": 0.08, "distance_to_the_valence_top_of_the_other_spin_eV": 0.87}, "ground_state": {"method": "r²SCAN+rVV10", "program": "dft", "energy_above_hull_meV_per_atom": 81, "magnetic_order": "ferromagnetic", "kind_of_order_is_decided_in_this_method": false}, "notes_on_the_results": {"notes": ["Holes, whose edge lies at Γ: 78 mₑ in the ab plane and 19.7 along c, with a harmonic mean of 39.3. Their density-of-states mass, that of one band with both spins which would hold as many carriers as all their valleys do, is 10.3 mₑ. At the edge's own wavevector, the next band of its spin lies 0.16 eV lower. Among the states within 0.1 eV of the edge, that vertical distance falls to about 0.08 eV. The other spin's edge lies about 0.87 eV lower.", "HSE06 puts the conduction bottom at zone-boundary point k = (0, 0.5, 1), so the electrons' masses may differ from these.", "HSE06 puts the valence top at zone-boundary point k = (0, 0, 1.5), so the holes' masses may differ from these.", "The gap of these bands, 1.87 eV, is well under HSE06's, 3.17, so their edges may be other states than the real ones, or have other shapes.", "The remaining notes are on the crystal's structure and ground state.", "The crystal's relaxation moved far from the starting structure.", "The magnetic order is undecided, since the lowest states are too close to rank with confidence. The spins lie 7.6 Å or more apart and hardly couple, so they would be paramagnetic at all but the lowest temperatures."], "on_the_method": {"known_error": "We have no test on magnets or on bands as narrow as its electrons' and holes', whose masses depend strongly on the functional, and whose real carriers often hop as small polarons."}}, "run_times": {"this_property": ["r²SCAN+rVV10 single point with band energies, 4 runs (10 atoms, 162 k-points, spin-polarised): from 2.1 min (bands at 30 k-points) to 3.6 min (bands at 320 k-points) on 16 vCPUs (Intel Xeon), summing to 12 min.", "BoltzTraP2, band interpolation and Boltzmann transport (10 atoms, 9 bands, 186 irreducible k-points): 4 s on 4 vCPUs (AMD EPYC).", "Together these used 3.3 vCPU-hours."]}}